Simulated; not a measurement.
{"formula": "Ba6N3I2Cl", "space_group": "P-3m1", "property": "electric field gradients and quadrupole couplings", "method": {"name": "r²SCAN+rVV10", "program": "dft", "known_error": "In our tests on 74 crystals, 83 quadrupole couplings of various elements lay typically 10% from the measured ones, and within 25% four times in five, though small ones can be far off."}, "notes": ["The gradients are for atoms at rest. Vzz is the tensor's principal value of largest size. A coupling is the size of eQVzz/h, for the isotope's tabulated quadrupole moment Q (Stone, IAEA, INDC(NDS)-0833, 2021). A site's number counts its element's sites in the structure's order.", "Spin–orbit coupling is left out, which can move the gradients at and beside I. In our tests it moved some heavy elements' by next to nothing, and Bi's in Bi₂Se₃ by over half.", "The remaining notes are on the crystal's structure and ground state.", "The gap in r²SCAN+rVV10 is typically 20 to 30% too narrow, by our tests."], "structure": {"cell": {"a": 4.145, "c": 24.129}, "sites": [["Ba", "2c", 0, 0, 0.2849], ["Ba", "2d", "1/3", "2/3", 0.0601], ["Ba", "2d", "1/3", "2/3", 0.5948], ["N", "1a", 0, 0, 0], ["N", "2d", "1/3", "2/3", 0.3452], ["I", "2d", "1/3", "2/3", 0.8275], ["Cl", "1b", 0, 0, 0.5]], "relaxed_in": "r²SCAN+rVV10", "starting_structure": "a calculated one, made by putting other elements into a structure from the Materials Project or the Crystallography Open Database and relaxing it with the learned potential PET-OMat"}, "values": {"sites": {"Ba1": {"Vzz_1e21_V_per_m2": 0.29, "asymmetry": 0.0, "isotope": "137Ba", "quadrupole_coupling_size_MHz": 1.65, "highest_NQR_line_MHz": 0.823}, "Ba2": {"Vzz_1e21_V_per_m2": 0.36, "asymmetry": 0.0, "isotope": "137Ba", "quadrupole_coupling_size_MHz": 2.05, "highest_NQR_line_MHz": 1.02}, "Ba3": {"Vzz_1e21_V_per_m2": 1.69, "asymmetry": 0.0, "isotope": "137Ba", "quadrupole_coupling_size_MHz": 9.66, "highest_NQR_line_MHz": 4.83}, "N1": {"Vzz_1e21_V_per_m2": 0.87, "asymmetry": 0.0, "isotope": "14N", "quadrupole_coupling_size_MHz": 0.428, "highest_NQR_line_MHz": 0.321}, "N2": {"Vzz_1e21_V_per_m2": 0.88, "asymmetry": 0.0, "isotope": "14N", "quadrupole_coupling_size_MHz": 0.434, "highest_NQR_line_MHz": 0.325}, "I": {"Vzz_1e21_V_per_m2": 14.2, "asymmetry": 0.0, "isotope": "127I", "quadrupole_coupling_size_MHz": 237, "highest_NQR_line_MHz": 71.0}, "Cl": {"Vzz_1e21_V_per_m2": 0.8, "asymmetry": 0.0, "Vzz_axis": "along c", "isotope": "35Cl", "quadrupole_coupling_size_MHz": 1.58, "highest_NQR_line_MHz": 0.788}}}, "ground_state": {"method": "r²SCAN+rVV10", "program": "dft", "energy_above_hull_meV_per_atom": 2, "magnetic_order": "none"}, "notes_on_the_results": {"notes": ["By Löwdin's projections, Cl's p orbital along the axis of Vzz holds 1.80 electrons, and the two across it 1.83 each on average. These counts move charge from anions to cations, so they compare only between sites with like neighbours, and to about 0.03 electron. In our tests an imbalance of under 0.2 electron followed the gradient poorly."]}, "run_times": {"this_property": ["r²SCAN+rVV10 single point with electric field gradients (12 atoms, 144 k-points): 29 s on 4 vCPUs (Intel Xeon).", "r²SCAN+rVV10 single point (12 atoms, 144 k-points): 38 s on 4 vCPUs (Intel Xeon).", "Together these used 4.5 vCPU-minutes."]}}